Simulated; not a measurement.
{"formula": "YSbO4", "space_group": "C2/c", "property": "Bader charges", "method": {"name": "r²SCAN, with Bader's analysis of the density", "program": "our DFT code", "known_error": "In our tests on over 100 crystals, our DFT code's and VASP's mean charges of an element differed by 0.01 e in the median, and by about 0.3 e at most, in perchlorates, where our DFT code's match a calculation with all the electrons."}, "notes": ["A Bader charge is not an oxidation state: in a salt it's usually smaller, and in an alloy it also counts how the atoms share the space.", "Our own script averages the atoms' charges, and gives any maximum of the density on a bond between two like atoms of a non-metal or metalloid to those atoms.", "The values leave out spin–orbit coupling.", "The remaining notes are on the crystal's structure and ground state.", "The gap in r²SCAN is typically 20 to 30% too narrow, by our tests."], "caution": "The crystal's structure or ground state is in some doubt; see the notes after the results.", "structure": {"cell": {"a": 6.941, "b": 10.93, "c": 5.039, "beta": 128.88}, "sites": [["Y", "4e", 0, 0.1414, 0.25], ["Sb", "4e", 0, 0.593, 0.25], ["O", "8f", 0.1591, 0.2901, 0.6628], ["O", "8f", 0.2316, 0.4682, 0.2291]], "relaxed_in": "r²SCAN", "starting_structure": "a calculated one from the Open Quantum Materials Database"}, "values": {"mean_charges_e": {"Y": 2.3, "Sb": 3.02, "O": -1.33}, "mean_basin_volumes_Å3": {"Y": 12.1, "Sb": 9.5, "O": 13.2}}, "ground_state": {"method": "r²SCAN", "program": "our DFT code", "energy_above_hull_meV_per_atom": 41, "magnetic_order": "none"}, "notes_on_the_results": {"notes": ["The remaining notes are on the crystal's structure and ground state.", "The crystal lies 41 meV per atom above another structure of this formula, one from the Materials Project in space group P-1."]}, "run_times": {"this_property": ["Our DFT code, r²SCAN single point with Bader charges (12 atoms, 288 k-points): 25 s on 4 vCPUs (AMD EPYC)."]}}